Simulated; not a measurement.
{"formula": "Zr2CoCu", "space_group": "Fm-3m", "property": "magnetocrystalline anisotropy and orbital moments", "method": {"name": "r²SCAN with spin–orbit coupling, by second variation with a local stand-in for r²SCAN's exchange–correlation kernel in the spins' response", "program": "dft", "known_error": "We haven't tested its orbital moments against measurements."}, "notes": ["Orbital moments are means over a site's atoms, within atomic spheres, in second variation, and positive where parallel to the atom's spin.", "The finest k-mesh has 512 points, with 50 empty bands and a smearing of 0.1 eV.", "The remaining notes are on the crystal's structure and ground state.", "r²SCAN puts the magnetic metals Cr, Fe and Co too low in energy beside many of their compounds, so one that has been made can seem unstable, most of all where that element is among its competing phases.", "r²SCAN can give a metal moments that are too large, or that the real one lacks, and can choose the wrong order."], "values": {"anisotropy_constant_MJ_per_m3": null, "spin_magnetisation_T": 0.05, "orbital_moments_μB": {"spins along a": {"Zr": -0.009, "Co": 0.058, "Cu": 0.006}}}, "structure": {"cell": {"a": 6.476}, "sites": [["Zr", "8c", 0.25, 0.25, 0.25], ["Co", "4a", 0, 0, 0], ["Cu", "4b", 0.5, 0.5, 0.5]], "relaxed_in": "r²SCAN", "starting_structure": "a calculated one from the Alexandria database"}, "ground_state": {"method": "r²SCAN", "program": "dft", "energy_above_hull_meV_per_atom": 43, "magnetic_order": "ferrimagnetic"}, "notes_on_the_results": {"notes": ["Spin–orbit coupling is added to the collinear state by second variation. In r²SCAN the spin moments within atomic spheres are Zr −0.30, Co 1.56, Cu −0.08 μB.", "The crystal and its order are cubic, so to second order in the coupling no direction is favoured. The fourth-order constant that is left isn't calculated. In a metal it is usually some hundredths of a MJ/m³, but can be much more where an atom has a large orbital moment."]}, "run_times": {"this_property": ["r²SCAN single point with force-theorem magnetic anisotropy (4 atoms, 8×8×8 k-mesh, spin-polarised): 35 s on 4 vCPUs (Intel Xeon)."]}}